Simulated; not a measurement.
{"material": "amorphous MgO on InGaSb₂", "family": "amorphous insulators on silicon, germanium and other cubic channels", "design": {"channel": "InGaSb2", "host": "Mg", "guest": null, "share": 0.5, "nitrogen": 0}, "what": "one periodic stack of amorphous MgO and InGaSb₂(001), with two interfaces", "formula": "Ga24In24Mg107O119Sb40", "method": "A stack is periodic, with two abrupt interfaces on InGaSb₂(001), and has no native oxide, interlayer, hydrogen or fixed charge. Both of the channel's faces end in Ga and In. The insulator has just enough extra anions to take the electrons of the faces' cut bonds. The channel is an unstrained, ordered cell of eight atoms, and not a random alloy. The insulator was melted and quenched between the faces by the learned potential PET-MAD, with every mass set to 25 u, under restraints that keep the channel whole, its back bonds free of anions, the anions apart and the film unpolarised. Then r²SCAN relaxed it for up to about eight steps at one k-point, with the channel's inner planes held, and lined up the two sides by the potentials at their atoms. The insulator's edges are medians over 6 cells of the glass alone, which PET-MAD quenched and r²SCAN relaxed. They are from PBE0 with 1/ε∞ of exact exchange, in one snapshot of PET-MAD's zero-point and 300 K vibrations. The channel's edges are HSE06's at r²SCAN's lattice, with the valence edge raised as spin–orbit coupling raises r²SCAN's. The code is our DFT code, but for the channel's lattice and spin–orbit shift and the glass's ε∞, which are VASP's.", "check_against_measurements": {"summary": "This method failed its check, against internal photoemission from one group on 12 channels and photoemission from seven groups on silicon. Between channels, a change in the insulator's conduction edge over the channel's valence edge was 0.68 eV off (root mean square), where 0.5 was allowed and predicting no change gives 0.70. A change of insulator was 0.69 eV off for electrons, against 0.64, and 0.87 for holes, against 0.92. Without silica, both were about twice as far off as predicting no change. Against internal photoemission, the conduction edges of insulators other than silica lay 0.5 eV too low on silicon, on average, and 0.5 eV too high on germanium. Barriers for holes were 0.7 eV too high on average, and Al₂O₃'s and HfO₂'s on silicon 0.9 to 2.3 eV too high. Nine of the alloy channels weren't compared, SiGe among them. The channel's gap, which the barrier for electrons subtracts, is unchecked, as are the density, the permittivity and the bonds.", "properties": {}}, "caveats": ["The potential feels no long-range field, and it sets where the ions near the interface end up, and so the interface's dipole. Melting eight pairs again in r²SCAN moved their mean barriers by up to 0.7 eV, and the standard errors leave that out.", "A stack has a gap if r²SCAN gives it over 0.3 eV at its one k-point. The others are averaged in, and the mean is unsound if they are the majority.", "By our own rule, a cell is partly crystallised if its cations' strongest Bragg peak is over half a perfect crystal's. Glassy ones have 0.15 to 0.4 of it, and some lie between.", "The hybrid's gaps of these glasses can miss those of real films by about 2 eV either way. Silica's is 9.9 eV against a measured 8.9 (Afanas'ev and Stesmans, 2000)."], "caution": "Some of these results are doubtful; see the notes after them.", "this_stack": {"electron_barrier_ev": 2.445, "hole_barrier_ev": 3.095, "r2scan_gap_at_one_k_point_ev": 0.843}, "mean_of_all_stacks": {"electron_barrier_ev": 2.427, "hole_barrier_ev": 3.113, "percent_with_a_gap": 90.0}, "partly_crystallised": false, "strongest_bragg_peak_of_the_cations": 0.173, "mean_atom_of_the_channel_faces": {"bonds_to_insulator_anions": 2.062, "bonds_to_insulator_cations": 0.75, "bonds_along_the_face": 0.0, "share_with_under_four_bonds": 0.0}, "largest_force_left_ev_angstrom": 0.053, "quench_ps": 15.0, "structure_from_learned_potential": {"lattice_angstrom": [[12.697, 0.0, 0.0], [0.0, 12.697, 0.0], [0.0, 0.0, 35.27]], "sites_fractional": [["Ga", 0.0428, 0.0191, 0.4444], ["In", 0.2425, 0.2218, 0.4562], ["Ga", 0.9875, 0.5056, 0.4528], ["In", 0.2645, 0.7722, 0.4474], ["Ga", 0.4593, 0.9728, 0.4545], ["In", 0.816, 0.2868, 0.4592], ["Ga", 0.5198, 0.508, 0.4498], ["In", 0.71, 0.717, 0.4571], ["Sb", 0.1207, 0.3767, 0.4123], ["Sb", 0.3858, 0.1245, 0.4062], ["Sb", 0.1213, 0.8718, 0.3993], ["Sb", 0.3878, 0.6246, 0.4076], ["Sb", 0.6312, 0.3677, 0.4078], ["Sb", 0.8936, 0.1328, 0.4066], ["Sb", 0.6061, 0.8699, 0.4107], ["Sb", 0.8709, 0.6279, 0.407], ["Ga", 0.0058, 0.2558, 0.361], ["In", 0.2555, 0.0059, 0.3587], ["Ga", 0.9938, 0.7454, 0.3596], ["In", 0.2498, 0.4981, 0.3623], ["Ga", 0.5069, 0.2548, 0.3618], ["In", 0.7482, 0.9997, 0.3637], ["Ga", 0.5012, 0.7505, 0.3607], ["In", 0.7457, 0.4969, 0.3601], ["Sb", 0.1164, 0.125, 0.315], ["Sb", 0.3836, 0.375, 0.315], ["Sb", 0.1164, 0.625, 0.315], ["Sb", 0.3836, 0.875, 0.315], ["Sb", 0.6164, 0.125, 0.315], ["Sb", 0.8836, 0.375, 0.315], ["Sb", 0.6164, 0.625, 0.315], ["Sb", 0.8836, 0.875, 0.315], ["Ga", 0.0, 0.0, 0.27], ["In", 0.25, 0.25, 0.27], ["Ga", 0.0, 0.5, 0.27], ["In", 0.25, 0.75, 0.27], ["Ga", 0.5, 0.0, 0.27], ["In", 0.75, 0.25, 0.27], ["Ga", 0.5, 0.5, 0.27], ["In", 0.75, 0.75, 0.27], ["Sb", 0.1164, 0.375, 0.225], ["Sb", 0.3836, 0.125, 0.225], ["Sb", 0.1164, 0.875, 0.225], ["Sb", 0.3836, 0.625, 0.225], ["Sb", 0.6164, 0.375, 0.225], ["Sb", 0.8836, 0.125, 0.225], ["Sb", 0.6164, 0.875, 0.225], ["Sb", 0.8836, 0.625, 0.225], ["Ga", 0.0, 0.25, 0.18], ["In", 0.25, 0.0, 0.18], ["Ga", 0.0, 0.75, 0.18], ["In", 0.25, 0.5, 0.18], ["Ga", 0.5, 0.25, 0.18], ["In", 0.75, 0.0, 0.18], ["Ga", 0.5, 0.75, 0.18], ["In", 0.75, 0.5, 0.18], ["Sb", 0.1164, 0.125, 0.135], ["Sb", 0.3836, 0.375, 0.135], ["Sb", 0.1164, 0.625, 0.135], ["Sb", 0.3836, 0.875, 0.135], ["Sb", 0.6164, 0.125, 0.135], ["Sb", 0.8836, 0.375, 0.135], ["Sb", 0.6164, 0.625, 0.135], ["Sb", 0.8836, 0.875, 0.135], ["Ga", 0.0009, 0.0026, 0.0859], ["In", 0.2474, 0.2545, 0.0873], ["Ga", 0.0058, 0.4972, 0.0909], ["In", 0.2392, 0.7616, 0.0884], ["Ga", 0.4982, 0.0044, 0.091], ["In", 0.7588, 0.2398, 0.0908], ["Ga", 0.4911, 0.5057, 0.0914], ["In", 0.7411, 0.7615, 0.0914], ["Sb", 0.1165, 0.386, 0.0382], ["Sb", 0.3972, 0.1394, 0.0433], ["Sb", 0.1273, 0.8967, 0.0358], ["Sb", 0.3725, 0.6303, 0.0451], ["Sb", 0.6128, 0.3701, 0.0545], ["Sb", 0.8827, 0.1334, 0.0356], ["Sb", 0.6158, 0.8898, 0.0451], ["Sb", 0.8958, 0.644, 0.0549], ["Ga", 0.974, 0.2893, 0.9913], ["In", 0.3373, 0.9776, 0.994], ["Ga", 0.9837, 0.7686, 0.0025], ["In", 0.1968, 0.5689, 0.9969], ["Ga", 0.5184, 0.2762, 0.9968], ["In", 0.6978, 0.058, 0.9961], ["Ga", 0.4967, 0.7541, 0.004], ["In", 0.7729, 0.4891, 0.0254], ["O", 0.2148, 0.0505, 0.7948], ["Mg", 0.295, 0.1185, 0.6674], ["Mg", 0.2332, 0.1565, 0.8362], ["O", 0.8098, 0.3471, 0.7703], ["O", 0.0793, 0.8167, 0.8252], ["Mg", 0.7876, 0.1145, 0.6734], ["Mg", 0.4309, 0.543, 0.7321], ["O", 0.5569, 0.9505, 0.5783], ["O", 0.9052, 0.3947, 0.5681], ["Mg", 0.1258, 0.2879, 0.9081], ["O", 0.9357, 0.6579, 0.6407], ["O", 0.0959, 0.2167, 0.5498], ["Mg", 0.737, 0.1943, 0.5321], ["O", 0.8768, 0.1789, 0.5036], ["Mg", 0.7136, 0.4298, 0.8779], ["Mg", 0.6314, 0.9204, 0.7956], ["Mg", 0.0249, 0.5552, 0.7386], ["O", 0.93, 0.0815, 0.6415], ["Mg", 0.0605, 0.7452, 0.6526], ["O", 0.627, 0.5795, 0.4781], ["O", 0.1106, 0.7659, 0.602], ["Mg", 0.515, 0.2394, 0.8371], ["Mg", 0.3802, 0.6479, 0.5585], ["Mg", 0.0465, 0.1362, 0.5997], ["O", 0.2583, 0.582, 0.9426], ["Mg", 0.6538, 0.933, 0.6207], ["O", 0.4754, 0.3867, 0.9655], ["Mg", 0.8772, 0.5898, 0.8585], ["O", 0.8818, 0.3991, 0.9925], ["O", 0.353, 0.8896, 0.4747], ["Mg", 0.74, 0.8345, 0.8568], ["Mg", 0.9504, 0.6592, 0.937], ["Mg", 0.063, 0.8878, 0.5705], ["Mg", 0.8137, 0.4427, 0.9468], ["O", 0.4641, 0.7009, 0.8865], ["O", 0.8023, 0.1852, 0.5819], ["O", 0.8893, 0.5186, 0.7057], ["Mg", 0.5166, 0.4711, 0.8675], ["Mg", 0.9049, 0.4223, 0.8038], ["O", 0.2809, 0.2856, 0.9162], ["O", 0.9948, 0.9415, 0.4859], ["O", 0.1103, 0.2277, 0.856], ["O", 0.2424, 0.2648, 0.7525], ["Mg", 0.6176, 0.0058, 0.5336], ["Mg", 0.2675, 0.5811, 0.8031], ["Mg", 0.3645, 0.2818, 0.7169], ["Mg", 0.7527, 0.2358, 0.8076], ["O", 0.8503, 0.6132, 0.5694], ["O", 0.1819, 0.7563, 0.5005], ["O", 0.8277, 0.9868, 0.7011], ["Mg", 0.5995, 0.3542, 0.6579], ["Mg", 0.4067, 0.5758, 0.6566], ["Mg", 0.5337, 0.036, 0.9325], ["O", 0.3089, 0.0533, 0.8672], ["Mg", 0.6133, 0.7059, 0.6597], ["O", 0.1341, 0.4243, 0.884], ["Mg", 0.0384, 0.4169, 0.5929], ["O", 0.6026, 0.2359, 0.7903], ["Mg", 0.0819, 0.9575, 0.7991], ["Mg", 0.8712, 0.991, 0.765], ["O", 0.7248, 0.3594, 0.6242], ["O", 0.1445, 0.6053, 0.7705], ["Mg", 0.7952, 0.399, 0.7163], ["O", 0.1909, 0.9644, 0.5542], ["O", 0.6219, 0.5379, 0.9035], ["Mg", 0.9773, 0.2165, 0.6726], ["Mg", 0.4338, 0.9025, 0.6651], ["O", 0.6705, 0.0802, 0.639], ["O", 0.2865, 0.5429, 0.5355], ["O", 0.2835, 0.3547, 0.5859], ["Mg", 0.4531, 0.1576, 0.5226], ["O", 0.3231, 0.6207, 0.612], ["Mg", 0.1081, 0.5665, 0.8703], ["O", 0.3933, 0.8903, 0.7208], ["Mg", 0.1545, 0.6071, 0.5186], ["Mg", 0.619, 0.2533, 0.9134], ["Mg", 0.5738, 0.3394, 0.7484], ["O", 0.3765, 0.0531, 0.9434], ["O", 0.3324, 0.8369, 0.8177], ["O", 0.0128, 0.9396, 0.7515], ["Mg", 0.7852, 0.871, 0.9319], ["O", 0.6876, 0.6479, 0.7705], ["O", 0.4889, 0.4566, 0.6353], ["Mg", 0.3658, 0.1625, 0.9018], ["Mg", 0.2448, 0.899, 0.6962], ["Mg", 0.0366, 0.6798, 0.8007], ["Mg", 0.8963, 0.0303, 0.5138], ["O", 0.245, 0.8225, 0.9038], ["O", 0.8036, 0.8706, 0.6112], ["Mg", 0.805, 0.6986, 0.6159], ["Mg", 0.214, 0.7889, 0.8503], ["O", 0.5703, 0.5509, 0.8256], ["Mg", 0.0424, 0.0203, 0.7065], ["Mg", 0.8436, 0.0402, 0.5896], ["Mg", 0.3417, 0.414, 0.9381], ["Mg", 0.8955, 0.9269, 0.6566], ["O", 0.0849, 0.4262, 0.7123], ["O", 0.4236, 0.0482, 0.6452], ["O", 0.3951, 0.6483, 0.7723], ["O", 0.4736, 0.4364, 0.4924], ["O", 0.9581, 0.034, 0.8173], ["O", 0.8629, 0.909, 0.8859], ["Mg", 0.4967, 0.8136, 0.5846], ["Mg", 0.8781, 0.6706, 0.6973], ["O", 0.3522, 0.7995, 0.5647], ["O", 0.5924, 0.3398, 0.8673], ["Mg", 0.7149, 0.8932, 0.7167], ["Mg", 0.3399, 0.6188, 0.8943], ["O", 0.882, 0.7787, 0.9641], ["Mg", 0.2866, 0.3779, 0.8664], ["O", 0.6004, 0.2477, 0.7046], ["O", 0.687, 0.608, 0.626], ["Mg", 0.539, 0.1285, 0.6736], ["O", 0.4885, 0.9194, 0.892], ["Mg", 0.5283, 0.7928, 0.9257], ["O", 0.3668, 0.1129, 0.5662], ["O", 0.0772, 0.5436, 0.5632], ["O", 0.5928, 0.1592, 0.5544], ["Mg", 0.3384, 0.7964, 0.7621], ["Mg", 0.8084, 0.7378, 0.781], ["O", 0.0178, 0.6075, 0.4901], ["O", 0.3895, 0.1316, 0.7189], ["O", 0.8484, 0.5651, 0.9144], ["Mg", 0.1823, 0.2941, 0.6281], ["Mg", 0.2299, 0.5102, 0.5901], ["Mg", 0.8904, 0.2261, 0.7456], ["O", 0.6039, 0.0118, 0.7234], ["O", 0.5602, 0.6787, 0.9655], ["Mg", 0.6612, 0.2143, 0.6037], ["O", 0.3848, 0.473, 0.8906], ["O", 0.9422, 0.6978, 0.7534], ["O", 0.0022, 0.5349, 0.8281], ["O", 0.1349, 0.4572, 0.6345], ["Mg", 0.9956, 0.6726, 0.5818], ["O", 0.3607, 0.2576, 0.8353], ["Mg", 0.7683, 0.4885, 0.5913], ["Mg", 0.2828, 0.011, 0.5985], ["Mg", 0.0157, 0.5197, 0.6686], ["Mg", 0.4017, 0.333, 0.6232], ["O", 0.0117, 0.3115, 0.7925], ["Mg", 0.2408, 0.1127, 0.7451], ["O", 0.5933, 0.1782, 0.9669], ["O", 0.8493, 0.1962, 0.8533], ["O", 0.1938, 0.0417, 0.6997], ["O", 0.136, 0.1032, 0.4724], ["Mg", 0.5597, 0.5192, 0.9565], ["O", 0.7601, 0.3273, 0.9172], ["Mg", 0.7126, 0.6381, 0.9359], ["Mg", 0.5693, 0.5432, 0.5988], ["O", 0.6513, 0.4929, 0.5559], ["Mg", 0.8606, 0.2973, 0.6099], ["O", 0.839, 0.257, 0.6921], ["O", 0.4297, 0.3913, 0.7489], ["O", 0.0752, 0.6746, 0.9748], ["Mg", 0.3475, 0.4088, 0.52], ["Mg", 0.646, 0.6364, 0.5333], ["O", 0.1982, 0.1386, 0.6194], ["O", 0.549, 0.8287, 0.64], ["O", 0.7357, 0.7389, 0.6941], ["O", 0.2954, 0.3036, 0.6673], ["Mg", 0.1041, 0.3827, 0.8304], ["Mg", 0.3403, 0.988, 0.818], ["O", 0.9847, 0.0266, 0.5638], ["O", 0.2901, 0.8801, 0.643], ["Mg", 0.5452, 0.6691, 0.7921], ["Mg", 0.663, 0.6069, 0.7193], ["Mg", 0.9676, 0.8123, 0.8639], ["O", 0.4296, 0.8527, 0.9727], ["O", 0.7005, 0.3062, 0.4985], ["Mg", 0.9897, 0.1814, 0.8259], ["O", 0.6749, 0.9738, 0.9471], ["O", 0.6866, 0.7638, 0.9043], ["Mg", 0.2148, 0.438, 0.6836], ["O", 0.9969, 0.2614, 0.94], ["Mg", 0.3343, 0.944, 0.9055], ["O", 0.3224, 0.2575, 0.508], ["Mg", 0.2798, 0.87, 0.5242], ["Mg", 0.8139, 0.8349, 0.5472], ["Mg", 0.1646, 0.7178, 0.9294], ["Mg", 0.8383, 0.0327, 0.8517], ["O", 0.8527, 0.7303, 0.8359], ["Mg", 0.1054, 0.0682, 0.5258], ["O", 0.527, 0.144, 0.8877], ["Mg", 0.9301, 0.5213, 0.532], ["Mg", 0.6909, 0.5047, 0.792], ["O", 0.5281, 0.6681, 0.5678], ["O", 0.2354, 0.638, 0.8537], ["O", 0.3083, 0.5488, 0.6982], ["O", 0.0779, 0.6463, 0.6944], ["O", 0.7946, 0.128, 0.7693], ["Mg", 0.2106, 0.6467, 0.7224], ["O", 0.7595, 0.8795, 0.7698], ["O", 0.7206, 0.7591, 0.5135], ["O", 0.9276, 0.4061, 0.4871], ["Mg", 0.2545, 0.2188, 0.5589], ["Mg", 0.6542, 0.1433, 0.7463], ["Mg", 0.62, 0.4253, 0.5098], ["O", 0.2444, 0.4339, 0.8158], ["Mg", 0.4937, 0.0922, 0.5967], ["O", 0.2043, 0.7954, 0.7334], ["O", 0.4904, 0.9989, 0.8019], ["O", 0.5228, 0.622, 0.694], ["O", 0.0256, 0.1775, 0.7226], ["O", 0.0385, 0.6912, 0.8944], ["O", 0.0232, 0.8713, 0.6786], ["Mg", 0.9643, 0.2856, 0.5279], ["Mg", 0.2626, 0.7663, 0.6087], ["Mg", 0.4552, 0.8143, 0.8504], ["O", 0.7707, 0.9871, 0.5397], ["O", 0.9633, 0.7932, 0.5453], ["O", 0.6951, 0.9824, 0.8416], ["O", 0.5177, 0.0422, 0.4938], ["Mg", 0.6032, 0.6604, 0.867], ["Mg", 0.3301, 0.3401, 0.7882], ["O", 0.5923, 0.7856, 0.8262], ["Mg", 0.0247, 0.7834, 0.4951], ["O", 0.7063, 0.5224, 0.9737], ["Mg", 0.5533, 0.0193, 0.8556], ["O", 0.7906, 0.4782, 0.8347], ["Mg", 0.0983, 0.3035, 0.7449], ["O", 0.0163, 0.2828, 0.625], ["Mg", 0.462, 0.0114, 0.7431], ["O", 0.5215, 0.2374, 0.6289], ["Mg", 0.0475, 0.8037, 0.7303], ["O", 0.6577, 0.4601, 0.7344], ["Mg", 0.8809, 0.2468, 0.9036]]}, "structure_after_r2scan": {"lattice_angstrom": [[12.697, 0.0, 0.0], [0.0, 12.697, 0.0], [0.0, 0.0, 35.27]], "sites_fractional": [["Ga", 0.0419, 0.0084, 0.443], ["In", 0.241, 0.2101, 0.4557], ["Ga", 0.9868, 0.4919, 0.4516], ["In", 0.2624, 0.7634, 0.4458], ["Ga", 0.4595, 0.9613, 0.4527], ["In", 0.8161, 0.2734, 0.4585], ["Ga", 0.5177, 0.497, 0.45], ["In", 0.7092, 0.7048, 0.4565], ["Sb", 0.1225, 0.3677, 0.4117], ["Sb", 0.3879, 0.1188, 0.4059], ["Sb", 0.122, 0.865, 0.3976], ["Sb", 0.3893, 0.6186, 0.4076], ["Sb", 0.6288, 0.3589, 0.4074], ["Sb", 0.8961, 0.127, 0.4054], ["Sb", 0.6075, 0.8602, 0.4101], ["Sb", 0.8721, 0.6208, 0.4071], ["Ga", 0.0047, 0.2533, 0.3604], ["In", 0.2547, 0.0047, 0.3586], ["Ga", 0.9906, 0.7416, 0.3593], ["In", 0.2486, 0.4956, 0.3626], ["Ga", 0.5035, 0.2514, 0.3611], ["In", 0.7462, 0.9969, 0.3644], ["Ga", 0.4994, 0.7469, 0.3602], ["In", 0.7421, 0.4934, 0.3604], ["Sb", 0.1164, 0.125, 0.315], ["Sb", 0.3836, 0.375, 0.315], ["Sb", 0.1164, 0.625, 0.315], ["Sb", 0.3836, 0.875, 0.315], ["Sb", 0.6164, 0.125, 0.315], ["Sb", 0.8836, 0.375, 0.315], ["Sb", 0.6164, 0.625, 0.315], ["Sb", 0.8836, 0.875, 0.315], ["Ga", 0.0, 0.0, 0.27], ["In", 0.25, 0.25, 0.27], ["Ga", 0.0, 0.5, 0.27], ["In", 0.25, 0.75, 0.27], ["Ga", 0.5, 0.0, 0.27], ["In", 0.75, 0.25, 0.27], ["Ga", 0.5, 0.5, 0.27], ["In", 0.75, 0.75, 0.27], ["Sb", 0.1164, 0.375, 0.225], ["Sb", 0.3836, 0.125, 0.225], ["Sb", 0.1164, 0.875, 0.225], ["Sb", 0.3836, 0.625, 0.225], ["Sb", 0.6164, 0.375, 0.225], ["Sb", 0.8836, 0.125, 0.225], ["Sb", 0.6164, 0.875, 0.225], ["Sb", 0.8836, 0.625, 0.225], ["Ga", 0.0, 0.25, 0.18], ["In", 0.25, 0.0, 0.18], ["Ga", 0.0, 0.75, 0.18], ["In", 0.25, 0.5, 0.18], ["Ga", 0.5, 0.25, 0.18], ["In", 0.75, 0.0, 0.18], ["Ga", 0.5, 0.75, 0.18], ["In", 0.75, 0.5, 0.18], ["Sb", 0.1164, 0.125, 0.135], ["Sb", 0.3836, 0.375, 0.135], ["Sb", 0.1164, 0.625, 0.135], ["Sb", 0.3836, 0.875, 0.135], ["Sb", 0.6164, 0.125, 0.135], ["Sb", 0.8836, 0.375, 0.135], ["Sb", 0.6164, 0.625, 0.135], ["Sb", 0.8836, 0.875, 0.135], ["Ga", 0.0025, 0.0003, 0.0851], ["In", 0.2482, 0.2529, 0.0865], ["Ga", 0.0064, 0.4962, 0.0903], ["In", 0.2407, 0.7594, 0.0879], ["Ga", 0.4995, 0.0026, 0.0902], ["In", 0.7593, 0.2383, 0.0903], ["Ga", 0.4913, 0.504, 0.0911], ["In", 0.7427, 0.7605, 0.0913], ["Sb", 0.1147, 0.3799, 0.0369], ["Sb", 0.3947, 0.1323, 0.0419], ["Sb", 0.1268, 0.89, 0.0341], ["Sb", 0.3702, 0.6233, 0.0442], ["Sb", 0.6092, 0.3651, 0.0536], ["Sb", 0.8794, 0.1259, 0.035], ["Sb", 0.6131, 0.8824, 0.0438], ["Sb", 0.891, 0.6369, 0.0534], ["Ga", 0.9716, 0.279, 0.9904], ["In", 0.3341, 0.9667, 0.9929], ["Ga", 0.9827, 0.7578, 0.0013], ["In", 0.1969, 0.5585, 0.9957], ["Ga", 0.518, 0.2634, 0.996], ["In", 0.6973, 0.0471, 0.9947], ["Ga", 0.4953, 0.7436, 0.0025], ["In", 0.7714, 0.4797, 0.0235], ["O", 0.2116, 0.0319, 0.7929], ["Mg", 0.2939, 0.1004, 0.6657], ["Mg", 0.2304, 0.1382, 0.8346], ["O", 0.8065, 0.3298, 0.7691], ["O", 0.0757, 0.7976, 0.8232], ["Mg", 0.7867, 0.0956, 0.6724], ["Mg", 0.4272, 0.5242, 0.7307], ["O", 0.5558, 0.9328, 0.5767], ["O", 0.9036, 0.3789, 0.5666], ["Mg", 0.1219, 0.2699, 0.9071], ["O", 0.933, 0.64, 0.6383], ["O", 0.0941, 0.2003, 0.5481], ["Mg", 0.7351, 0.1772, 0.5304], ["O", 0.8754, 0.1637, 0.5018], ["Mg", 0.7082, 0.4119, 0.8765], ["Mg", 0.6282, 0.8993, 0.7949], ["Mg", 0.0212, 0.5345, 0.7367], ["O", 0.9292, 0.0638, 0.64], ["Mg", 0.0589, 0.7247, 0.651], ["O", 0.627, 0.5674, 0.4767], ["O", 0.1088, 0.7478, 0.6002], ["Mg", 0.5122, 0.2214, 0.8358], ["Mg", 0.3793, 0.6313, 0.5569], ["Mg", 0.0447, 0.1191, 0.5985], ["O", 0.2534, 0.5708, 0.9409], ["Mg", 0.652, 0.9154, 0.6192], ["O", 0.4734, 0.371, 0.964], ["Mg", 0.8729, 0.5719, 0.8571], ["O", 0.8819, 0.3907, 0.991], ["O", 0.3515, 0.88, 0.4727], ["Mg", 0.7376, 0.8159, 0.8558], ["Mg", 0.9478, 0.645, 0.9363], ["Mg", 0.0611, 0.8719, 0.5697], ["Mg", 0.8109, 0.4276, 0.9452], ["O", 0.4597, 0.682, 0.8847], ["O", 0.8024, 0.1712, 0.5799], ["O", 0.8863, 0.4991, 0.7034], ["Mg", 0.5113, 0.4528, 0.8663], ["Mg", 0.9009, 0.4023, 0.8034], ["O", 0.2772, 0.2666, 0.9151], ["O", 0.994, 0.9296, 0.4839], ["O", 0.108, 0.2094, 0.8547], ["O", 0.24, 0.2458, 0.751], ["Mg", 0.6159, 0.9892, 0.5322], ["Mg", 0.2629, 0.562, 0.8017], ["Mg", 0.3617, 0.2625, 0.7155], ["Mg", 0.7499, 0.2168, 0.8059], ["O", 0.8454, 0.5985, 0.567], ["O", 0.1809, 0.7431, 0.4983], ["O", 0.8259, 0.9667, 0.6992], ["Mg", 0.5971, 0.3363, 0.6569], ["Mg", 0.404, 0.5579, 0.6552], ["Mg", 0.5306, 0.0168, 0.9315], ["O", 0.3078, 0.0359, 0.8651], ["Mg", 0.6101, 0.6881, 0.6586], ["O", 0.1304, 0.4064, 0.883], ["Mg", 0.0373, 0.4002, 0.591], ["O", 0.5997, 0.2175, 0.789], ["Mg", 0.0784, 0.939, 0.7975], ["Mg", 0.868, 0.972, 0.7631], ["O", 0.723, 0.3437, 0.6232], ["O", 0.1403, 0.5862, 0.7689], ["Mg", 0.7919, 0.3801, 0.7146], ["O", 0.1887, 0.9479, 0.5527], ["O", 0.6181, 0.5213, 0.902], ["Mg", 0.976, 0.1997, 0.6715], ["Mg", 0.4319, 0.8856, 0.6635], ["O", 0.6722, 0.0624, 0.6365], ["O", 0.2837, 0.5281, 0.5342], ["O", 0.2854, 0.3385, 0.5831], ["Mg", 0.4527, 0.1419, 0.5211], ["O", 0.3221, 0.6046, 0.6104], ["Mg", 0.1041, 0.5489, 0.8697], ["O", 0.3903, 0.872, 0.7189], ["Mg", 0.1529, 0.5941, 0.5176], ["Mg", 0.6155, 0.2363, 0.9126], ["Mg", 0.5704, 0.3204, 0.7468], ["O", 0.3736, 0.0374, 0.9418], ["O", 0.3288, 0.8185, 0.8159], ["O", 0.0099, 0.9206, 0.7498], ["Mg", 0.7829, 0.8564, 0.9307], ["O", 0.6846, 0.6278, 0.7689], ["O", 0.4861, 0.4388, 0.6337], ["Mg", 0.3635, 0.1453, 0.9], ["Mg", 0.242, 0.8799, 0.6941], ["Mg", 0.0325, 0.66, 0.7991], ["Mg", 0.8948, 0.0153, 0.5129], ["O", 0.24, 0.8085, 0.9017], ["O", 0.8011, 0.8523, 0.6092], ["Mg", 0.8012, 0.6818, 0.6147], ["Mg", 0.2104, 0.7711, 0.8485], ["O", 0.5665, 0.5307, 0.8241], ["Mg", 0.0402, 0.0013, 0.7049], ["Mg", 0.8406, 0.0258, 0.5888], ["Mg", 0.3389, 0.3934, 0.9372], ["Mg", 0.8944, 0.9081, 0.6548], ["O", 0.0817, 0.4048, 0.7103], ["O", 0.422, 0.0306, 0.6431], ["O", 0.3914, 0.6292, 0.7708], ["O", 0.4705, 0.4238, 0.492], ["O", 0.9551, 0.0154, 0.816], ["O", 0.8601, 0.8905, 0.8842], ["Mg", 0.4946, 0.7964, 0.5833], ["Mg", 0.8755, 0.6512, 0.6954], ["O", 0.3506, 0.7824, 0.5627], ["O", 0.5877, 0.3218, 0.8664], ["Mg", 0.7119, 0.8754, 0.7148], ["Mg", 0.3354, 0.6001, 0.8927], ["O", 0.8813, 0.7665, 0.9628], ["Mg", 0.2824, 0.3597, 0.8652], ["O", 0.5978, 0.2287, 0.7032], ["O", 0.684, 0.5904, 0.6245], ["Mg", 0.5379, 0.1092, 0.6723], ["O", 0.4851, 0.9011, 0.8905], ["Mg", 0.5237, 0.7746, 0.9239], ["O", 0.3663, 0.0939, 0.564], ["O", 0.0738, 0.5278, 0.5615], ["O", 0.5916, 0.1433, 0.5529], ["Mg", 0.3348, 0.7775, 0.7603], ["Mg", 0.8047, 0.7188, 0.7792], ["O", 0.0169, 0.5927, 0.4886], ["O", 0.3861, 0.1125, 0.717], ["O", 0.846, 0.5508, 0.9131], ["Mg", 0.1815, 0.2773, 0.6261], ["Mg", 0.2278, 0.4953, 0.5888], ["Mg", 0.8879, 0.2086, 0.7445], ["O", 0.6, 0.9953, 0.7194], ["O", 0.5555, 0.6644, 0.9644], ["Mg", 0.6604, 0.198, 0.6022], ["O", 0.3799, 0.4544, 0.8898], ["O", 0.9383, 0.6779, 0.7517], ["O", 0.9982, 0.5154, 0.8272], ["O", 0.1346, 0.4385, 0.6322], ["Mg", 0.9916, 0.6566, 0.5804], ["O", 0.3581, 0.2398, 0.8342], ["Mg", 0.7663, 0.4725, 0.5901], ["Mg", 0.2825, 0.9934, 0.5971], ["Mg", 0.0127, 0.4986, 0.6668], ["Mg", 0.4008, 0.3149, 0.6216], ["O", 0.0079, 0.2927, 0.7914], ["Mg", 0.2373, 0.0939, 0.7431], ["O", 0.5927, 0.1655, 0.9662], ["O", 0.8462, 0.1789, 0.8521], ["O", 0.1912, 0.0228, 0.6974], ["O", 0.1353, 0.0911, 0.471], ["Mg", 0.556, 0.5044, 0.9551], ["O", 0.7569, 0.311, 0.916], ["Mg", 0.7094, 0.6224, 0.9342], ["Mg", 0.5666, 0.5253, 0.5973], ["O", 0.6498, 0.4749, 0.5546], ["Mg", 0.8586, 0.2822, 0.6089], ["O", 0.8374, 0.2386, 0.6907], ["O", 0.4265, 0.3723, 0.7474], ["O", 0.0737, 0.6635, 0.9742], ["Mg", 0.3455, 0.3919, 0.5214], ["Mg", 0.648, 0.62, 0.5327], ["O", 0.1981, 0.1228, 0.6169], ["O", 0.5474, 0.8115, 0.6386], ["O", 0.7332, 0.7202, 0.6924], ["O", 0.294, 0.286, 0.6656], ["Mg", 0.1002, 0.3653, 0.8294], ["Mg", 0.3376, 0.9693, 0.816], ["O", 0.9824, 0.0106, 0.5624], ["O", 0.2889, 0.8635, 0.6408], ["Mg", 0.542, 0.6489, 0.7906], ["Mg", 0.66, 0.5873, 0.7177], ["Mg", 0.9645, 0.7941, 0.8623], ["O", 0.4313, 0.8442, 0.9716], ["O", 0.6966, 0.2881, 0.4962], ["Mg", 0.9875, 0.1625, 0.825], ["O", 0.6758, 0.9635, 0.9455], ["O", 0.682, 0.7479, 0.9032], ["Mg", 0.2122, 0.4186, 0.6822], ["O", 0.9925, 0.2472, 0.9392], ["Mg", 0.3308, 0.928, 0.9039], ["O", 0.3216, 0.2418, 0.5069], ["Mg", 0.2793, 0.8559, 0.5227], ["Mg", 0.8122, 0.8201, 0.5468], ["Mg", 0.1612, 0.7043, 0.9279], ["Mg", 0.8352, 0.0142, 0.8504], ["O", 0.8492, 0.7117, 0.8342], ["Mg", 0.1035, 0.052, 0.5244], ["O", 0.5251, 0.1254, 0.8867], ["Mg", 0.9279, 0.5059, 0.5306], ["Mg", 0.6876, 0.4845, 0.7904], ["O", 0.5272, 0.651, 0.5662], ["O", 0.2309, 0.62, 0.8521], ["O", 0.3053, 0.5298, 0.6966], ["O", 0.0747, 0.6248, 0.6925], ["O", 0.7914, 0.1093, 0.7674], ["Mg", 0.2069, 0.6268, 0.7209], ["O", 0.7548, 0.8609, 0.7679], ["O", 0.7181, 0.7459, 0.5127], ["O", 0.9248, 0.3922, 0.4851], ["Mg", 0.2533, 0.1994, 0.5577], ["Mg", 0.6506, 0.1241, 0.7447], ["Mg", 0.6166, 0.4065, 0.5091], ["O", 0.2406, 0.4149, 0.8144], ["Mg", 0.4925, 0.0753, 0.5951], ["O", 0.2014, 0.7756, 0.7311], ["O", 0.4884, 0.9798, 0.7999], ["O", 0.5196, 0.6036, 0.6925], ["O", 0.0231, 0.1581, 0.7215], ["O", 0.0354, 0.6749, 0.8934], ["O", 0.0215, 0.8515, 0.6767], ["Mg", 0.9613, 0.2682, 0.5276], ["Mg", 0.2607, 0.7495, 0.6068], ["Mg", 0.4511, 0.7954, 0.8487], ["O", 0.769, 0.9725, 0.5383], ["O", 0.962, 0.7786, 0.5436], ["O", 0.6918, 0.9634, 0.8402], ["O", 0.5196, 0.0293, 0.4917], ["Mg", 0.5989, 0.6421, 0.8654], ["Mg", 0.3269, 0.3215, 0.787], ["O", 0.5888, 0.7656, 0.8247], ["Mg", 0.0237, 0.7707, 0.4935], ["O", 0.7029, 0.5076, 0.972], ["Mg", 0.5502, 0.0011, 0.8543], ["O", 0.7867, 0.4597, 0.8336], ["Mg", 0.0958, 0.2842, 0.744], ["O", 0.0146, 0.266, 0.6234], ["Mg", 0.4596, 0.9928, 0.7412], ["O", 0.5207, 0.2195, 0.6273], ["Mg", 0.0444, 0.7848, 0.7288], ["O", 0.6543, 0.4402, 0.732], ["Mg", 0.8771, 0.2302, 0.9025]]}, "definitions": "The barrier for holes is the channel's valence edge less the insulator's, and that for electrons is the insulator's conduction edge less the channel's. By our own rule, the glass's valence edge passes over one filled level for every 20 anions, which in oxides usually puts it 0.2 to 0.7 eV under the highest, and with nitrogen can put it further. Its conduction edge passes over up to as many empty levels that are spread over fewer than ten atoms.", "notes_on_the_results": {"caveats": ["The channel has next to no gap in this calculation, and any that the real one has would lower the barrier for electrons."]}, "run_times": ["r²SCAN and HSE06 on the channel's crystal in our DFT code (8 atoms): 296 s on 16 vCPUs (Intel Xeon).", "melt, quench and vibrations of the glass with PET-MAD, 6 runs (132 atoms): 2,167 to 2,276 s each on 4 vCPUs (AMD EPYC).", "r²SCAN relaxation of the glass in our DFT code, 6 runs (132 atoms): 111 to 925 s each on 16 vCPUs (AMD EPYC, Intel Xeon).", "levels of the glass in our DFT code, once with HSE06 and twice with dielectric-dependent PBE0, 6 runs (132 atoms): 323 to 548 s each on 16 vCPUs (AMD EPYC).", "melt and quench of the insulator on the channel with PET-MAD, 10 runs (314 atoms): 749 to 1,890 s each on 16 vCPUs (AMD EPYC, Intel Xeon).", "r²SCAN relaxation of the stack in our DFT code, 10 runs (314 atoms): 381 to 1,408 s each on 16 vCPUs (AMD EPYC, Intel Xeon)."]}